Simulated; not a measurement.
{"formula": "Ba2Y3Si2O8F5", "space_group": "Pba2", "property": "electronic permittivity and Born charges", "method": {"name": "HSE06 perturbation theory, with the ions held, on the structure from r²SCAN", "program": "dft", "known_error": "In our tests of HSE06 on 19 crystals without moments, the electronic permittivity was typically 2% from the measured one, and at worst 35% too low."}, "notes": ["The indices and the reflectance, at normal incidence, hold well below the gap and above the vibrations, and the polarisability is by Clausius and Mossotti's relation. A single permittivity is a mean over directions, and the single index and the reflectance follow from the mean electronic permittivity. The principal indices are listed lowest first, and the birefringence is their spread.", "Tensors have x along a and y in the plane of a and b, and a Born tensor is that of the atom at its site's listed position, with a row for each direction of the field. An element's sites are numbered in the structure's order.", "The structure's stability wasn't tested in HSE06.", "The remaining notes are on the crystal's structure and ground state.", "The gap in r²SCAN is typically 20 to 30% too narrow, by our tests."], "structure": {"cell": {"a": 8.874, "b": 12.647, "c": 5.095}, "sites": [["Ba", "4c", 0.1414, 0.2945, 0], ["Y", "2a", 0, 0, 0.0042], ["Y", "4c", 0.1781, 0.5609, 0.444], ["Si", "4c", 0.0766, 0.8429, 0.4386], ["O", "4c", 0.0825, 0.8581, 0.7536], ["O", "4c", 0.0885, 0.1264, 0.3176], ["O", "4c", 0.1222, 0.7259, 0.3339], ["O", "4c", 0.1873, 0.9259, 0.2804], ["F", "2b", 0, 0.5, 0.1551], ["F", "4c", 0.0622, 0.4102, 0.6093], ["F", "4c", 0.2273, 0.0779, 0.8436]], "relaxed_in": "r²SCAN", "starting_structure": "a measured one from the Crystallography Open Database"}, "values": {"electronic_permittivity": 2.78, "refractive_index": 1.67, "principal_refractive_indices": [1.654, 1.664, 1.687], "birefringence": 0.033, "reflectance_below_the_gap": 0.063, "electronic_polarisability_Å3_per_formula_unit": 25.4, "electronic_permittivity_tensor": [[2.77, 0, 0], [0, 2.84, 0], [0, 0, 2.73]], "born_charges_e": [{"site": "Ba", "mean": 2.67, "tensor": [[2.65, 0.31, 0.09], [0.31, 2.71, -0.21], [0.08, -0.16, 2.65]]}, {"site": "Y1", "mean": 3.57, "tensor": [[3.15, -0.18, 0], [-0.18, 3.77, 0], [0, 0, 3.8]]}, {"site": "Y2", "mean": 3.75, "tensor": [[4.12, -0.15, -0.04], [-0.13, 4.04, -0.06], [-0.17, -0.05, 3.1]]}, {"site": "Si", "mean": 3.02, "tensor": [[2.72, -0.17, -0.05], [-0.1, 3.06, 0.07], [0.07, -0.01, 3.28]]}, {"site": "O1", "mean": -1.93, "tensor": [[-1.49, 0.16, 0.07], [0.16, -1.71, -0.29], [0.04, -0.35, -2.59]]}, {"site": "O2", "mean": -2.0, "tensor": [[-2.39, 0.21, 0.11], [0.15, -1.86, -0.09], [0.07, -0.09, -1.74]]}, {"site": "O3", "mean": -2.01, "tensor": [[-1.68, 0.44, 0], [0.38, -2.86, -0.05], [0.03, -0.03, -1.49]]}, {"site": "O4", "mean": -2.03, "tensor": [[-2.06, -0.27, 0.04], [-0.27, -2.28, 0.04], [-0.02, 0.07, -1.75]]}, {"site": "F1", "mean": -1.28, "tensor": [[-1.49, -0.12, 0], [-0.12, -1.23, 0], [0, 0, -1.12]]}, {"site": "F2", "mean": -1.34, "tensor": [[-1.47, -0.06, -0.19], [-0.08, -1.32, 0.37], [-0.18, 0.36, -1.23]]}, {"site": "F3", "mean": -1.29, "tensor": [[-1.24, -0.11, 0.39], [-0.11, -1.05, -0.03], [0.37, -0.02, -1.57]]}]}, "ground_state": {"method": "r²SCAN", "program": "dft", "energy_above_hull_meV_per_atom": 3, "magnetic_order": "none"}, "run_times": {"this_property": ["HSE06 single point (40 atoms, 6 k-points): 42 s on 16 vCPUs (AMD EPYC).", "HSE06 DFPT permittivity and Born charges with their ground state (40 atoms, 6 k-points): 12 min on 16 vCPUs (AMD EPYC).", "Together these used 3.3 vCPU-hours."]}}